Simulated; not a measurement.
{"formula": "RbAgO2", "space_group": "Cmcm", "property": "effective masses", "method": {"name": "r²SCAN without spin–orbit coupling or phonons, as the bare bands' conductivity masses, averaged over each edge's carriers at 300 K", "program": "The DFT code and BoltzTraP2 26.3.1"}, "notes": ["A carrier's mass is the harmonic mean over directions.", "The distance to the next band is the least at one k-point, among the states within 0.1 eV of the edge.", "Coordinates of k are in the reciprocal axes of the conventional cell.", "The remaining notes are on the crystal's structure and ground state.", "In our tests on oxides and fluorides of Cu or Ag that is beyond divalent, the gap in r²SCAN was typically 45 to 65% narrower than HSE06's, which may itself be too wide."], "caution": "Some of these results are doubtful; see the notes after them.", "structure": {"cell": {"a": 4.585, "b": 12.432, "c": 5.942}, "sites": [["Rb", "4c", 0, 0.2024, 0.25], ["Ag", "4c", 0, 0.4973, 0.25], ["O", "8f", 0, 0.3922, 0.5054]], "relaxed_in": "r²SCAN", "starting_structure": "a calculated one from the Materials Project"}, "values": {"electron_mass_mₑ": 1.5, "electron_masses_by_direction_mₑ": {"along c": 0.66, "along b": 3.6, "along a": 5.5}, "electron_density_of_states_mass_mₑ": 3.3, "effective_density_of_conduction_states_at_300_K_per_cm3": 1.5e+20, "conduction_bottom_at": "near k = (0.03, 1, 0.46)", "distance_to_the_next_conduction_band_eV": 0.0, "hole_mass_mₑ": 3.1, "hole_masses_by_direction_mₑ": {"along c": 1.2, "along b": 11, "along a": 25}, "hole_density_of_states_mass_mₑ": 9.9, "effective_density_of_valence_states_at_300_K_per_cm3": 7.8e+20, "valence_top_at": "near k = (0.33, 0, 0)", "distance_to_the_next_valence_band_eV": 0.0}, "ground_state": {"method": "r²SCAN", "program": "dft", "energy_above_hull_meV_per_atom": 0, "magnetic_order": "none"}, "notes_on_the_results": {"notes": ["The gap of these bands, 1.46 eV, is well under HSE06's with spin–orbit coupling, 2.75, so their edges may be other states than the real ones, or have other shapes.", "The remaining notes are on the crystal's structure and ground state.", "Only estimates put some other structures of this formula higher, so one may still be lower. They rest partly on a stored DFT result in the DFT code's r²SCAN+rVV10, shifted by a fit to the scale of the DFT code's r²SCAN, and partly on a structure that a learned potential relaxed, and DFT didn't."], "on_the_method": {"known_error": "We have no test on bands as narrow as its holes', whose masses depend strongly on the functional, and whose real carriers often hop as small polarons."}}, "run_times": {"this_property": ["r²SCAN single point with band energies, 2 runs (8 atoms, 48 k-points): 6 s (bands at 1 k-point) and 24 s (bands at 70 k-points) on 4 vCPUs (Intel Xeon).", "r²SCAN single point with band energies, 5 runs (8 atoms, 48 k-points): from 5 s to 10 s (both of those: bands at 320 k-points) on 16 vCPUs, summing to 43 s.", "BoltzTraP2, band interpolation and Boltzmann transport (8 atoms, 4 bands, 807 irreducible k-points): 26 s on 4 vCPUs (AMD EPYC).", "Together these used 15 vCPU-minutes."]}}